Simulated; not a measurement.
{"formula": "Cu4In", "space_group": "Imma", "property": "orbital make-up of the electronic states", "method": {"name": "r²SCAN, with Löwdin's projections of the states", "program": "our DFT code", "known_error": "In our tests on 61 crystals, our DFT code and VASP agreed within 0.05 eV on a centre and 1 point on a share nine times in ten, but another choice of orbitals often changes a share by 10 to 60% of itself, and typically moves a centre by 0.1 eV, or by 0.3 for an early metal's d and 0.7 for a metal's p."}, "notes": ["Our DFT code projects the states on free atoms' orbitals, made orthogonal by Löwdin's method, and our own script averages over energy, so counts and shares are approximate.", "A shell's centre is the mean energy of the middle 80% of its filled states, over all its element's atoms, and its marks are the means around their 10% and 90% points. Its count includes its share of the bonds, so a formally empty shell has one too.", "Energies are from the Fermi level, and states are counted down to −12 eV, or −17 for In 5s and In 5p. A shell may have gaps between its marks, so its centre is a mean and needn't be a level. Weight in a distant band can pull a mark far out, and the centre too.", "Densities of states are of both spins, and are converged to about 5%, except beside narrow peaks and in dips. Those at the Fermi level are averaged over about 0.1 eV, so beside a steep edge they take in its tail.", "The rest of the states lies in shells that aren't named, such as most elements' outer s, or in no orbital, as between the atoms. Most metals' empty p shells aren't projected on, so their neighbours' counts and shares take in part of that weight.", "These states are calculated without spin–orbit coupling, which would split In 5p."], "structure": {"cell": {"a": 4.064, "b": 5.287, "c": 12.509}, "sites": [["Cu", "4a", 0, 0, 0], ["Cu", "4e", 0, 0.25, 0.3848], ["Cu", "8h", 0, 0.0193, 0.1967], ["In", "4e", 0, 0.25, 0.6069]], "relaxed_in": "r²SCAN", "starting_structure": "a calculated one from the Alexandria database"}, "values": {"filled_shells": {"Cu 3d": {"electrons_per_atom": 9.8, "centre_eV": -3.13, "lower_mark_eV": -4.4, "upper_mark_eV": -2.1}, "In 5s": {"electrons_per_atom": 1.3, "centre_eV": -6.38, "lower_mark_eV": -9.2, "upper_mark_eV": -1.4}, "In 5p": {"electrons_per_atom": 2.8, "centre_eV": -3.74, "lower_mark_eV": -7.2, "upper_mark_eV": -0.6}}, "states_at_the_fermi_level_per_eV_per_atom": 0.3, "mean_states_per_eV_per_atom_in_ranges_from_the_fermi_level": {"−1.5 to 0 eV": 0.36, "−0.3 to 0 eV": 0.29, "0 to 0.3 eV": 0.29, "0 to 1.5 eV": 0.23}, "shares_at_the_fermi_level_percent": {"In 5p": 35, "Cu 3d": 26, "In 5s": 6, "the rest": 33}, "states_at_the_fermi_level_per_eV_per_atom_of_its_element": {"Cu 3d": 0.098, "In 5s": 0.084, "In 5p": 0.53}}, "ground_state": {"method": "r²SCAN", "program": "our DFT code", "energy_above_hull_meV_per_atom": 42, "magnetic_order": "none"}, "notes_on_the_results": {"notes": ["Within 1.5 eV of the Fermi level the density of states, per eV and atom and averaged over about 0.1 eV, is highest (0.45) at the lower end of that range. Within 1.5 eV of the Fermi level it is lowest (0.17) at +1.35 eV."]}, "run_times": {"this_property": ["Our DFT code, r²SCAN single point with density of states (10 atoms, 9×9×9 k-mesh, 17×17×17 k-mesh for the density of states): 32 s on 16 vCPUs (AMD EPYC)."]}}